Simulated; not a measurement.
{"material": "amorphous Hf₀.₉Be₀.₁O₁.₉ on GaN", "family": "amorphous insulators on GaN and silicon carbide", "design": {"channel": "GaN", "host": "Hf", "guest": "Be", "share": 0.1, "nitrogen": 0}, "what": "one periodic stack of amorphous Hf₀.₉Be₀.₁O₁.₉ and GaN(0001), with two interfaces", "formula": "Be4Ga120Hf33H18N120O79", "method": "Quenched from the melt with the learned potential PET-MAD, and partly relaxed in r²SCAN with the channel's inner planes held. The barriers use this stack's line-up, HSE06 edges for the channel, and dielectric-dependent PBE0 edges for the vibrating glass. The channel is two mirrored halves, whose backs are capped with hydrogen and face each other across a gap.", "check_against_measurements": {"summary": "Barriers for holes were compared with 18 photoemission values from three groups, mostly of simple oxides on GaN. A change of insulator within one group's values was 0.63 eV off, against 1.03 eV for predicting no change, but among the metal oxides alone it was hardly better than predicting no change. Barriers for electrons failed the same check (1.6 eV off, no better than no change), and oxynitrides, the interface's own dipole and the other properties are unchecked.", "properties": {"barrier for holes": {"bar": "missed, with an error in a change of 0.63 eV, where 0.5 was allowed and predicting no change gives 1.03", "least_change_taken_as_resolved": "0.65 eV"}}, "failed": {"barrier for electrons": "an error in a change of 1.63 eV, against a bar of 0.50 and 1.60 for predicting no change"}}, "known_limit": "Against 12 measured cases on GaN and SiC, ten of this method's conduction edges were within about 0.8 eV, as often high as low. MgO's was about 3 eV too low, and that of an oxide of Al and Ti 1.5 eV too high. So a change in the barrier for electrons between insulators was no better than predicting none.", "caveats": ["By our own rule, a cell is partly crystallised if its cations' strongest Bragg peak is over half a perfect crystal's. Glassy ones have 0.15 to 0.4 of it, and some lie between.", "The hybrid's gaps of these glasses can miss those of real films by about 2 eV either way. Silica's is 9.9 eV against a measured 8.9 (Afanas'ev and Stesmans, 2000), and MgO's barriers on GaN are 2.3 eV for holes and 0.1 for electrons, against a measured 1.2 and 2.8 (Supardan and colleagues, 2019)."], "against_photoemission": "This very pair wasn't compared. In the check's HfO₂ on GaN, the barrier for holes is 0.31 eV above the median of 2 series of measurements (whose values span 1.3 eV). This design may miss by another amount.", "quench_ps": 13.8, "partly_crystallised": false, "strongest_bragg_peak_of_the_cations": 0.276, "barriers_ev": {"electrons": 1.662, "holes": 1.271}, "r2scan_gap_at_one_k_point_ev": 2.291, "largest_force_left_ev_angstrom": 0.086, "structure_from_learned_potential": {"lattice_angstrom": [[9.567, 5.524, 0.0], [-9.567, 5.524, 0.0], [0.0, 0.0, 46.028]], "sites_fractional": [["Ga", 0.9965, 0.4985, 0.6106], ["Ga", 0.164, 0.8293, 0.6108], ["Ga", 0.0004, 0.9995, 0.6099], ["Ga", 0.1615, 0.3315, 0.6089], ["Ga", 0.3376, 0.663, 0.6099], ["Ga", 0.3366, 0.159, 0.6081], ["Ga", 0.4958, 0.4922, 0.6093], ["Ga", 0.6709, 0.8323, 0.6089], ["Ga", 0.5017, 0.9943, 0.6094], ["Ga", 0.6672, 0.3335, 0.6104], ["Ga", 0.8312, 0.6672, 0.6088], ["Ga", 0.8319, 0.1671, 0.6099], ["N", 0.1679, 0.6629, 0.5975], ["N", 0.3327, 0.9907, 0.595], ["N", 0.1696, 0.1662, 0.5969], ["N", 0.3314, 0.4952, 0.5954], ["N", 0.5024, 0.8297, 0.5954], ["N", 0.5005, 0.3297, 0.5951], ["N", 0.6618, 0.6611, 0.5957], ["N", 0.8344, 0.0014, 0.5955], ["N", 0.663, 0.1652, 0.5964], ["N", 0.8322, 0.5001, 0.5958], ["N", 0.0001, 0.8318, 0.5957], ["N", 0.9976, 0.3341, 0.595], ["Ga", 0.1668, 0.6661, 0.5541], ["Ga", 0.3332, 0.9981, 0.553], ["Ga", 0.167, 0.1667, 0.5535], ["Ga", 0.3332, 0.4995, 0.5531], ["Ga", 0.5003, 0.8328, 0.5531], ["Ga", 0.5006, 0.3332, 0.553], ["Ga", 0.6658, 0.6658, 0.5531], ["Ga", 0.8336, 0.0006, 0.5533], ["Ga", 0.6661, 0.1666, 0.5536], ["Ga", 0.8333, 0.4998, 0.5533], ["Ga", 0.0005, 0.8333, 0.5533], ["Ga", 0.9996, 0.3338, 0.5531], ["N", 0.0, 0.5, 0.5393], ["N", 0.1667, 0.8333, 0.5393], ["N", 0.0, 0.0, 0.5393], ["N", 0.1667, 0.3333, 0.5393], ["N", 0.3333, 0.6667, 0.5393], ["N", 0.3333, 0.1667, 0.5393], ["N", 0.5, 0.5, 0.5393], ["N", 0.6667, 0.8333, 0.5393], ["N", 0.5, 0.0, 0.5393], ["N", 0.6667, 0.3333, 0.5393], ["N", 0.8333, 0.6667, 0.5393], ["N", 0.8333, 0.1667, 0.5393], ["Ga", 0.0, 0.5, 0.4967], ["Ga", 0.1667, 0.8333, 0.4967], ["Ga", 0.0, 0.0, 0.4967], ["Ga", 0.1667, 0.3333, 0.4967], ["Ga", 0.3333, 0.6667, 0.4967], ["Ga", 0.3333, 0.1667, 0.4967], ["Ga", 0.5, 0.5, 0.4967], ["Ga", 0.6667, 0.8333, 0.4967], ["Ga", 0.5, 0.0, 0.4967], ["Ga", 0.6667, 0.3333, 0.4967], ["Ga", 0.8333, 0.6667, 0.4967], ["Ga", 0.8333, 0.1667, 0.4967], ["N", 0.1667, 0.6667, 0.4828], ["N", 0.3333, 1.0, 0.4828], ["N", 0.1667, 0.1667, 0.4828], ["N", 0.3333, 0.5, 0.4828], ["N", 0.5, 0.8333, 0.4828], ["N", 0.5, 0.3333, 0.4828], ["N", 0.6667, 0.6667, 0.4828], ["N", 0.8333, 1.0, 0.4828], ["N", 0.6667, 0.1667, 0.4828], ["N", 0.8333, 0.5, 0.4828], ["N", 0.0, 0.8333, 0.4828], ["N", 1.0, 0.3333, 0.4828], ["Ga", 0.1667, 0.6667, 0.4403], ["Ga", 0.3333, 1.0, 0.4403], ["Ga", 0.1667, 0.1667, 0.4403], ["Ga", 0.3333, 0.5, 0.4403], ["Ga", 0.5, 0.8333, 0.4403], ["Ga", 0.5, 0.3333, 0.4403], ["Ga", 0.6667, 0.6667, 0.4403], ["Ga", 0.8333, 1.0, 0.4403], ["Ga", 0.6667, 0.1667, 0.4403], ["Ga", 0.8333, 0.5, 0.4403], ["Ga", 0.0, 0.8333, 0.4403], ["Ga", 1.0, 0.3333, 0.4403], ["N", 0.0, 0.5, 0.4264], ["N", 0.1667, 0.8333, 0.4264], ["N", 0.0, 0.0, 0.4264], ["N", 0.1667, 0.3333, 0.4264], ["N", 0.3333, 0.6667, 0.4264], ["N", 0.3333, 0.1667, 0.4264], ["N", 0.5, 0.5, 0.4264], ["N", 0.6667, 0.8333, 0.4264], ["N", 0.5, 0.0, 0.4264], ["N", 0.6667, 0.3333, 0.4264], ["N", 0.8333, 0.6667, 0.4264], ["N", 0.8333, 0.1667, 0.4264], ["Ga", 0.0, 0.5, 0.3839], ["Ga", 0.1667, 0.8333, 0.3839], ["Ga", 0.0, 0.0, 0.3839], ["Ga", 0.1667, 0.3333, 0.3839], ["Ga", 0.3333, 0.6667, 0.3839], ["Ga", 0.3333, 0.1667, 0.3839], ["Ga", 0.5, 0.5, 0.3839], ["Ga", 0.6667, 0.8333, 0.3839], ["Ga", 0.5, 0.0, 0.3839], ["Ga", 0.6667, 0.3333, 0.3839], ["Ga", 0.8333, 0.6667, 0.3839], ["Ga", 0.8333, 0.1667, 0.3839], ["N", 0.1667, 0.6667, 0.37], ["N", 0.3333, 1.0, 0.37], ["N", 0.1667, 0.1667, 0.37], ["N", 0.3333, 0.5, 0.37], ["N", 0.5, 0.8333, 0.37], ["N", 0.5, 0.3333, 0.37], ["N", 0.6667, 0.6667, 0.37], ["N", 0.8333, 1.0, 0.37], ["N", 0.6667, 0.1667, 0.37], ["N", 0.8333, 0.5, 0.37], ["N", 0.0, 0.8333, 0.37], ["N", 1.0, 0.3333, 0.37], ["H", 0.3333, 1.0, 0.3478], ["H", 0.1667, 0.1667, 0.3478], ["H", 0.3333, 0.5, 0.3478], ["H", 0.5, 0.8333, 0.3478], ["H", 0.6667, 0.6667, 0.3478], ["H", 0.6667, 0.1667, 0.3478], ["H", 0.8333, 0.5, 0.3478], ["H", 0.0, 0.8333, 0.3478], ["H", 1.0, 0.3333, 0.3478], ["Ga", 0.9974, 0.5047, 0.9991], ["Ga", 0.1669, 0.8342, 0.9994], ["Ga", 0.9954, 0.0037, 0.0001], ["Ga", 0.1642, 0.3363, 0.9995], ["Ga", 0.3326, 0.6682, 0.0003], ["Ga", 0.327, 0.1658, 0.9999], ["Ga", 0.4923, 0.4981, 0.0005], ["Ga", 0.665, 0.8366, 0.0035], ["Ga", 0.4969, 0.0047, 0.9998], ["Ga", 0.6678, 0.339, 0.0004], ["Ga", 0.8299, 0.6683, 0.0015], ["Ga", 0.8286, 0.1675, 0.0007], ["N", 0.1639, 0.6676, 0.0142], ["N", 0.3301, 0.0016, 0.0141], ["N", 0.1631, 0.1682, 0.0143], ["N", 0.329, 0.5005, 0.0146], ["N", 0.4976, 0.8383, 0.014], ["N", 0.4966, 0.3321, 0.013], ["N", 0.6621, 0.6659, 0.0148], ["N", 0.8318, 0.0041, 0.0153], ["N", 0.6638, 0.1701, 0.0143], ["N", 0.8328, 0.5038, 0.0146], ["N", 0.999, 0.8365, 0.0126], ["N", 0.9957, 0.3363, 0.0127], ["Ga", 0.1662, 0.6667, 0.0562], ["Ga", 0.3329, 0.0002, 0.0563], ["Ga", 0.1664, 0.167, 0.0563], ["Ga", 0.3326, 0.4999, 0.0565], ["Ga", 0.499, 0.8341, 0.0565], ["Ga", 0.4995, 0.3328, 0.056], ["Ga", 0.666, 0.6659, 0.0569], ["Ga", 0.834, 0.0011, 0.0571], ["Ga", 0.6662, 0.1669, 0.0564], ["Ga", 0.8338, 0.5003, 0.0567], ["Ga", 0.0006, 0.8342, 0.0559], ["Ga", 0.9999, 0.3341, 0.0558], ["N", 0.0, 0.5, 0.0703], ["N", 0.1667, 0.8333, 0.0703], ["N", 0.0, 0.0, 0.0703], ["N", 0.1667, 0.3333, 0.0703], ["N", 0.3333, 0.6667, 0.0703], ["N", 0.3333, 0.1667, 0.0703], ["N", 0.5, 0.5, 0.0703], ["N", 0.6667, 0.8333, 0.0703], ["N", 0.5, 0.0, 0.0703], ["N", 0.6667, 0.3333, 0.0703], ["N", 0.8333, 0.6667, 0.0703], ["N", 0.8333, 0.1667, 0.0703], ["Ga", 0.0, 0.5, 0.1129], ["Ga", 0.1667, 0.8333, 0.1129], ["Ga", 0.0, 0.0, 0.1129], ["Ga", 0.1667, 0.3333, 0.1129], ["Ga", 0.3333, 0.6667, 0.1129], ["Ga", 0.3333, 0.1667, 0.1129], ["Ga", 0.5, 0.5, 0.1129], ["Ga", 0.6667, 0.8333, 0.1129], ["Ga", 0.5, 0.0, 0.1129], ["Ga", 0.6667, 0.3333, 0.1129], ["Ga", 0.8333, 0.6667, 0.1129], ["Ga", 0.8333, 0.1667, 0.1129], ["N", 0.1667, 0.6667, 0.1268], ["N", 0.3333, 1.0, 0.1268], ["N", 0.1667, 0.1667, 0.1268], ["N", 0.3333, 0.5, 0.1268], ["N", 0.5, 0.8333, 0.1268], ["N", 0.5, 0.3333, 0.1268], ["N", 0.6667, 0.6667, 0.1268], ["N", 0.8333, 1.0, 0.1268], ["N", 0.6667, 0.1667, 0.1268], ["N", 0.8333, 0.5, 0.1268], ["N", 0.0, 0.8333, 0.1268], ["N", 1.0, 0.3333, 0.1268], ["Ga", 0.1667, 0.6667, 0.1693], ["Ga", 0.3333, 1.0, 0.1693], ["Ga", 0.1667, 0.1667, 0.1693], ["Ga", 0.3333, 0.5, 0.1693], ["Ga", 0.5, 0.8333, 0.1693], ["Ga", 0.5, 0.3333, 0.1693], ["Ga", 0.6667, 0.6667, 0.1693], ["Ga", 0.8333, 1.0, 0.1693], ["Ga", 0.6667, 0.1667, 0.1693], ["Ga", 0.8333, 0.5, 0.1693], ["Ga", 0.0, 0.8333, 0.1693], ["Ga", 1.0, 0.3333, 0.1693], ["N", 0.0, 0.5, 0.1832], ["N", 0.1667, 0.8333, 0.1832], ["N", 0.0, 0.0, 0.1832], ["N", 0.1667, 0.3333, 0.1832], ["N", 0.3333, 0.6667, 0.1832], ["N", 0.3333, 0.1667, 0.1832], ["N", 0.5, 0.5, 0.1832], ["N", 0.6667, 0.8333, 0.1832], ["N", 0.5, 0.0, 0.1832], ["N", 0.6667, 0.3333, 0.1832], ["N", 0.8333, 0.6667, 0.1832], ["N", 0.8333, 0.1667, 0.1832], ["Ga", 0.0, 0.5, 0.2257], ["Ga", 0.1667, 0.8333, 0.2257], ["Ga", 0.0, 0.0, 0.2257], ["Ga", 0.1667, 0.3333, 0.2257], ["Ga", 0.3333, 0.6667, 0.2257], ["Ga", 0.3333, 0.1667, 0.2257], ["Ga", 0.5, 0.5, 0.2257], ["Ga", 0.6667, 0.8333, 0.2257], ["Ga", 0.5, 0.0, 0.2257], ["Ga", 0.6667, 0.3333, 0.2257], ["Ga", 0.8333, 0.6667, 0.2257], ["Ga", 0.8333, 0.1667, 0.2257], ["N", 0.1667, 0.6667, 0.2396], ["N", 0.3333, 1.0, 0.2396], ["N", 0.1667, 0.1667, 0.2396], ["N", 0.3333, 0.5, 0.2396], ["N", 0.5, 0.8333, 0.2396], ["N", 0.5, 0.3333, 0.2396], ["N", 0.6667, 0.6667, 0.2396], ["N", 0.8333, 1.0, 0.2396], ["N", 0.6667, 0.1667, 0.2396], ["N", 0.8333, 0.5, 0.2396], ["N", 0.0, 0.8333, 0.2396], ["N", 1.0, 0.3333, 0.2396], ["H", 0.3333, 1.0, 0.2618], ["H", 0.1667, 0.1667, 0.2618], ["H", 0.3333, 0.5, 0.2618], ["H", 0.5, 0.8333, 0.2618], ["H", 0.6667, 0.6667, 0.2618], ["H", 0.6667, 0.1667, 0.2618], ["H", 0.8333, 0.5, 0.2618], ["H", 0.0, 0.8333, 0.2618], ["H", 1.0, 0.3333, 0.2618], ["O", 0.1436, 0.3572, 0.6488], ["O", 0.4884, 0.2932, 0.8447], ["O", 0.0842, 0.4396, 0.8496], ["O", 0.5006, 0.955, 0.6505], ["O", 0.2133, 0.2699, 0.8927], ["O", 0.2749, 0.5016, 0.7605], ["Hf", 0.4764, 0.2977, 0.674], ["Hf", 0.6611, 0.1899, 0.9356], ["O", 0.8785, 0.3935, 0.7943], ["Hf", 0.3423, 0.9528, 0.6721], ["O", 0.4086, 0.291, 0.749], ["O", 0.7914, 0.1421, 0.9605], ["Hf", 0.0752, 0.0797, 0.8731], ["O", 0.409, 0.6494, 0.8764], ["O", 0.9979, 0.5359, 0.9586], ["O", 0.6664, 0.3665, 0.651], ["O", 0.7229, 0.0887, 0.9045], ["Hf", 0.645, 0.6613, 0.942], ["O", 0.8842, 0.4187, 0.7054], ["Hf", 0.9376, 0.4642, 0.748], ["O", 0.6871, 0.8307, 0.6494], ["O", 0.6855, 0.8149, 0.9103], ["O", 0.9344, 0.1726, 0.7003], ["Be", 0.5921, 0.617, 0.787], ["O", 0.5064, 0.4623, 0.7969], ["Hf", 0.338, 0.7937, 0.7956], ["O", 0.4965, 0.0437, 0.96], ["Hf", 0.6442, 0.8117, 0.7491], ["O", 0.4437, 0.63, 0.7035], ["O", 0.7722, 0.2813, 0.8503], ["Hf", 0.8253, 0.5242, 0.6751], ["O", 0.4928, 0.5064, 0.9608], ["O", 0.3808, 0.1365, 0.6465], ["O", 0.9788, 0.0233, 0.9603], ["O", 0.4916, 0.1544, 0.91], ["O", 0.4544, 0.7694, 0.8263], ["O", 0.6762, 0.2882, 0.7574], ["O", 0.8359, 0.2008, 0.6482], ["O", 0.5308, 0.0464, 0.8606], ["Hf", 0.1489, 0.1729, 0.9365], ["Hf", 0.4167, 0.8359, 0.8697], ["Hf", 0.3052, 0.3516, 0.7757], ["O", 0.025, 0.9859, 0.71], ["O", 0.7483, 0.3599, 0.9056], ["O", 0.3479, 0.459, 0.8386], ["Hf", 0.8431, 0.5325, 0.9309], ["O", 0.1676, 0.5124, 0.9088], ["Be", 0.4562, 0.6187, 0.8451], ["O", 0.8609, 0.8785, 0.7533], ["O", 0.9356, 0.8604, 0.8718], ["O", 0.9328, 0.2702, 0.7562], ["O", 0.9, 0.713, 0.6999], ["O", 0.3891, 0.1117, 0.7011], ["Hf", 0.5275, 0.8044, 0.6762], ["Hf", 0.6048, 0.2497, 0.8722], ["O", 0.6841, 0.8381, 0.9637], ["O", 0.8226, 0.6765, 0.6494], ["Hf", 0.9966, 0.5169, 0.8261], ["Hf", 0.8035, 0.9993, 0.9341], ["O", 0.2918, 0.1411, 0.9594], ["Hf", 0.9743, 0.3313, 0.675], ["O", 0.971, 0.0839, 0.9091], ["O", 0.6435, 0.7718, 0.7943], ["O", 0.3807, 0.653, 0.6494], ["O", 0.191, 0.004, 0.8519], ["O", 0.1368, 0.1942, 0.7512], ["O", 0.374, 0.8249, 0.6996], ["Be", 0.4854, 0.4456, 0.8321], ["O", 0.7021, 0.8571, 0.7048], ["Hf", 0.2336, 0.1171, 0.725], ["O", 0.1103, 0.6406, 0.7395], ["Hf", 0.2845, 0.6342, 0.7289], ["O", 0.3175, 0.8384, 0.9078], ["O", 0.1658, 0.4763, 0.7], ["O", 0.2477, 0.2, 0.8056], ["O", 0.1693, 0.0079, 0.9088], ["O", 0.6082, 0.6099, 0.7529], ["O", 0.3747, 0.9854, 0.8002], ["Hf", 0.313, 0.4673, 0.6748], ["O", 0.8425, 0.5802, 0.7534], ["O", 0.2401, 0.7849, 0.8517], ["O", 0.7168, 0.5978, 0.907], ["O", 0.9907, 0.9896, 0.6492], ["O", 0.8063, 0.6537, 0.9607], ["Hf", 0.3175, 0.0007, 0.9329], ["O", 0.3107, 0.2996, 0.6944], ["Hf", 0.2276, 0.4481, 0.875], ["Hf", 0.9762, 0.7991, 0.7384], ["O", 0.7058, 0.359, 0.9605], ["O", 0.0194, 0.6742, 0.9097], ["O", 0.7298, 0.0237, 0.7541], ["O", 0.6782, 0.8794, 0.8544], ["O", 0.967, 0.5001, 0.6513], ["Hf", 0.7537, 0.1862, 0.7794], ["O", 0.7007, 0.043, 0.8132], ["O", 0.9595, 0.1345, 0.851], ["O", 0.1945, 0.8379, 0.9596], ["O", 0.3267, 0.6675, 0.9613], ["O", 0.1745, 0.8381, 0.6508], ["Hf", 0.8586, 0.853, 0.6747], ["O", 0.4578, 0.4431, 0.6492], ["O", 0.5956, 0.5987, 0.8468], ["O", 0.1596, 0.3191, 0.9603], ["O", 0.4373, 0.7849, 0.759], ["O", 0.1438, 0.6484, 0.7995], ["Be", 0.6309, 0.866, 0.8188], ["Hf", 0.1853, 0.6567, 0.9353], ["Hf", 0.0827, 0.7921, 0.8733], ["O", 0.6355, 0.4336, 0.7032], ["Hf", 0.6224, 0.4328, 0.7459], ["O", 0.1738, 0.9383, 0.7465], ["Hf", 0.9341, 0.0948, 0.7368], ["Hf", 0.7678, 0.0977, 0.8557], ["O", 0.9475, 0.6377, 0.8492], ["Hf", 0.3385, 0.1128, 0.8238], ["Hf", 0.7285, 0.7406, 0.8741]]}, "structure_after_r2scan": {"lattice_angstrom": [[9.567, 5.524, 0.0], [-9.567, 5.524, 0.0], [0.0, 0.0, 46.028]], "sites_fractional": [["Ga", 0.9963, 0.4983, 0.611], ["Ga", 0.1645, 0.8292, 0.6106], ["Ga", 0.0005, 0.999, 0.6098], ["Ga", 0.1616, 0.332, 0.609], ["Ga", 0.3383, 0.6629, 0.61], ["Ga", 0.3376, 0.1593, 0.6083], ["Ga", 0.4956, 0.4917, 0.6095], ["Ga", 0.6708, 0.8324, 0.609], ["Ga", 0.5013, 0.9945, 0.6095], ["Ga", 0.6671, 0.3338, 0.6106], ["Ga", 0.8313, 0.6668, 0.6091], ["Ga", 0.8322, 0.1674, 0.6101], ["N", 0.1682, 0.6625, 0.5975], ["N", 0.3329, 0.9909, 0.595], ["N", 0.1702, 0.1665, 0.5971], ["N", 0.3317, 0.4951, 0.5953], ["N", 0.5027, 0.8301, 0.5955], ["N", 0.5008, 0.3297, 0.5951], ["N", 0.6619, 0.6611, 0.5959], ["N", 0.8347, 0.0016, 0.5956], ["N", 0.6631, 0.1653, 0.5965], ["N", 0.8324, 0.5001, 0.5959], ["N", 0.0001, 0.8314, 0.5956], ["N", 0.9978, 0.3343, 0.5951], ["Ga", 0.1668, 0.6659, 0.5542], ["Ga", 0.3333, 0.9982, 0.553], ["Ga", 0.1672, 0.1669, 0.5537], ["Ga", 0.3332, 0.4995, 0.5532], ["Ga", 0.5003, 0.833, 0.5532], ["Ga", 0.5007, 0.3332, 0.5531], ["Ga", 0.6658, 0.6657, 0.5533], ["Ga", 0.8336, 0.0007, 0.5534], ["Ga", 0.666, 0.1667, 0.5537], ["Ga", 0.8333, 0.4999, 0.5535], ["Ga", 0.0004, 0.8331, 0.5534], ["Ga", 0.9996, 0.3339, 0.5532], ["N", 0.0, 0.5, 0.5393], ["N", 0.1667, 0.8333, 0.5393], ["N", 0.0, 0.0, 0.5393], ["N", 0.1667, 0.3333, 0.5393], ["N", 0.3333, 0.6667, 0.5393], ["N", 0.3333, 0.1667, 0.5393], ["N", 0.5, 0.5, 0.5393], ["N", 0.6667, 0.8333, 0.5393], ["N", 0.5, 0.0, 0.5393], ["N", 0.6667, 0.3333, 0.5393], ["N", 0.8333, 0.6667, 0.5393], ["N", 0.8333, 0.1667, 0.5393], ["Ga", 0.0, 0.5, 0.4967], ["Ga", 0.1667, 0.8333, 0.4967], ["Ga", 0.0, 0.0, 0.4967], ["Ga", 0.1667, 0.3333, 0.4967], ["Ga", 0.3333, 0.6667, 0.4967], ["Ga", 0.3333, 0.1667, 0.4967], ["Ga", 0.5, 0.5, 0.4967], ["Ga", 0.6667, 0.8333, 0.4967], ["Ga", 0.5, 0.0, 0.4967], ["Ga", 0.6667, 0.3333, 0.4967], ["Ga", 0.8333, 0.6667, 0.4967], ["Ga", 0.8333, 0.1667, 0.4967], ["N", 0.1667, 0.6667, 0.4828], ["N", 0.3333, 1.0, 0.4828], ["N", 0.1667, 0.1667, 0.4828], ["N", 0.3333, 0.5, 0.4828], ["N", 0.5, 0.8333, 0.4828], ["N", 0.5, 0.3333, 0.4828], ["N", 0.6667, 0.6667, 0.4828], ["N", 0.8333, 1.0, 0.4828], ["N", 0.6667, 0.1667, 0.4828], ["N", 0.8333, 0.5, 0.4828], ["N", 0.0, 0.8333, 0.4828], ["N", 1.0, 0.3333, 0.4828], ["Ga", 0.1667, 0.6667, 0.4403], ["Ga", 0.3333, 1.0, 0.4403], ["Ga", 0.1667, 0.1667, 0.4403], ["Ga", 0.3333, 0.5, 0.4403], ["Ga", 0.5, 0.8333, 0.4403], ["Ga", 0.5, 0.3333, 0.4403], ["Ga", 0.6667, 0.6667, 0.4403], ["Ga", 0.8333, 1.0, 0.4403], ["Ga", 0.6667, 0.1667, 0.4403], ["Ga", 0.8333, 0.5, 0.4403], ["Ga", 0.0, 0.8333, 0.4403], ["Ga", 1.0, 0.3333, 0.4403], ["N", 0.0, 0.5, 0.4264], ["N", 0.1667, 0.8333, 0.4264], ["N", 0.0, 0.0, 0.4264], ["N", 0.1667, 0.3333, 0.4264], ["N", 0.3333, 0.6667, 0.4264], ["N", 0.3333, 0.1667, 0.4264], ["N", 0.5, 0.5, 0.4264], ["N", 0.6667, 0.8333, 0.4264], ["N", 0.5, 0.0, 0.4264], ["N", 0.6667, 0.3333, 0.4264], ["N", 0.8333, 0.6667, 0.4264], ["N", 0.8333, 0.1667, 0.4264], ["Ga", 0.0, 0.5, 0.3839], ["Ga", 0.1667, 0.8333, 0.3839], ["Ga", 0.0, 0.0, 0.3839], ["Ga", 0.1667, 0.3333, 0.3839], ["Ga", 0.3333, 0.6667, 0.3839], ["Ga", 0.3333, 0.1667, 0.3839], ["Ga", 0.5, 0.5, 0.3839], ["Ga", 0.6667, 0.8333, 0.3839], ["Ga", 0.5, 0.0, 0.3839], ["Ga", 0.6667, 0.3333, 0.3839], ["Ga", 0.8333, 0.6667, 0.3839], ["Ga", 0.8333, 0.1667, 0.3839], ["N", 0.1667, 0.6667, 0.37], ["N", 0.3333, 1.0, 0.37], ["N", 0.1667, 0.1667, 0.37], ["N", 0.3333, 0.5, 0.37], ["N", 0.5, 0.8333, 0.37], ["N", 0.5, 0.3333, 0.37], ["N", 0.6667, 0.6667, 0.37], ["N", 0.8333, 1.0, 0.37], ["N", 0.6667, 0.1667, 0.37], ["N", 0.8333, 0.5, 0.37], ["N", 0.0, 0.8333, 0.37], ["N", 1.0, 0.3333, 0.37], ["H", 0.3333, 1.0, 0.3478], ["H", 0.1667, 0.1667, 0.3478], ["H", 0.3333, 0.5, 0.3478], ["H", 0.5, 0.8333, 0.3478], ["H", 0.6667, 0.6667, 0.3478], ["H", 0.6667, 0.1667, 0.3478], ["H", 0.8333, 0.5, 0.3478], ["H", 0.0, 0.8333, 0.3478], ["H", 1.0, 0.3333, 0.3478], ["Ga", 0.0011, 0.5054, 0.9988], ["Ga", 0.1709, 0.835, 0.9988], ["Ga", 0.9989, 0.0046, 0.9998], ["Ga", 0.1676, 0.3367, 0.9989], ["Ga", 0.3356, 0.6689, 1.0], ["Ga", 0.3306, 0.1667, 0.9996], ["Ga", 0.4953, 0.4991, 0.9998], ["Ga", 0.6682, 0.8371, 0.0029], ["Ga", 0.5005, 0.0058, 0.9996], ["Ga", 0.6715, 0.3399, 0.0], ["Ga", 0.8331, 0.6689, 0.0013], ["Ga", 0.8317, 0.1678, 0.0005], ["N", 0.1672, 0.6685, 0.0139], ["N", 0.3335, 0.0025, 0.0138], ["N", 0.1666, 0.1691, 0.014], ["N", 0.3322, 0.5011, 0.0142], ["N", 0.5011, 0.8393, 0.0137], ["N", 0.5001, 0.3333, 0.0126], ["N", 0.6651, 0.6666, 0.0146], ["N", 0.8349, 0.0046, 0.0151], ["N", 0.6672, 0.1711, 0.014], ["N", 0.8364, 0.5047, 0.0143], ["N", 0.0026, 0.8372, 0.0123], ["N", 0.9992, 0.3368, 0.0124], ["Ga", 0.1665, 0.6668, 0.056], ["Ga", 0.3333, 0.0003, 0.0561], ["Ga", 0.1669, 0.1673, 0.0561], ["Ga", 0.3329, 0.4999, 0.0563], ["Ga", 0.4995, 0.8343, 0.0563], ["Ga", 0.4999, 0.3331, 0.0558], ["Ga", 0.6661, 0.6659, 0.0567], ["Ga", 0.8342, 0.0012, 0.057], ["Ga", 0.6666, 0.1671, 0.0563], ["Ga", 0.8342, 0.5004, 0.0565], ["Ga", 0.0011, 0.8343, 0.0557], ["Ga", 0.0003, 0.3343, 0.0556], ["N", 0.0, 0.5, 0.0703], ["N", 0.1667, 0.8333, 0.0703], ["N", 0.0, 0.0, 0.0703], ["N", 0.1667, 0.3333, 0.0703], ["N", 0.3333, 0.6667, 0.0703], ["N", 0.3333, 0.1667, 0.0703], ["N", 0.5, 0.5, 0.0703], ["N", 0.6667, 0.8333, 0.0703], ["N", 0.5, 0.0, 0.0703], ["N", 0.6667, 0.3333, 0.0703], ["N", 0.8333, 0.6667, 0.0703], ["N", 0.8333, 0.1667, 0.0703], ["Ga", 0.0, 0.5, 0.1129], ["Ga", 0.1667, 0.8333, 0.1129], ["Ga", 0.0, 0.0, 0.1129], ["Ga", 0.1667, 0.3333, 0.1129], ["Ga", 0.3333, 0.6667, 0.1129], ["Ga", 0.3333, 0.1667, 0.1129], ["Ga", 0.5, 0.5, 0.1129], ["Ga", 0.6667, 0.8333, 0.1129], ["Ga", 0.5, 0.0, 0.1129], ["Ga", 0.6667, 0.3333, 0.1129], ["Ga", 0.8333, 0.6667, 0.1129], ["Ga", 0.8333, 0.1667, 0.1129], ["N", 0.1667, 0.6667, 0.1268], ["N", 0.3333, 1.0, 0.1268], ["N", 0.1667, 0.1667, 0.1268], ["N", 0.3333, 0.5, 0.1268], ["N", 0.5, 0.8333, 0.1268], ["N", 0.5, 0.3333, 0.1268], ["N", 0.6667, 0.6667, 0.1268], ["N", 0.8333, 1.0, 0.1268], ["N", 0.6667, 0.1667, 0.1268], ["N", 0.8333, 0.5, 0.1268], ["N", 0.0, 0.8333, 0.1268], ["N", 1.0, 0.3333, 0.1268], ["Ga", 0.1667, 0.6667, 0.1693], ["Ga", 0.3333, 1.0, 0.1693], ["Ga", 0.1667, 0.1667, 0.1693], ["Ga", 0.3333, 0.5, 0.1693], ["Ga", 0.5, 0.8333, 0.1693], ["Ga", 0.5, 0.3333, 0.1693], ["Ga", 0.6667, 0.6667, 0.1693], ["Ga", 0.8333, 1.0, 0.1693], ["Ga", 0.6667, 0.1667, 0.1693], ["Ga", 0.8333, 0.5, 0.1693], ["Ga", 0.0, 0.8333, 0.1693], ["Ga", 1.0, 0.3333, 0.1693], ["N", 0.0, 0.5, 0.1832], ["N", 0.1667, 0.8333, 0.1832], ["N", 0.0, 0.0, 0.1832], ["N", 0.1667, 0.3333, 0.1832], ["N", 0.3333, 0.6667, 0.1832], ["N", 0.3333, 0.1667, 0.1832], ["N", 0.5, 0.5, 0.1832], ["N", 0.6667, 0.8333, 0.1832], ["N", 0.5, 0.0, 0.1832], ["N", 0.6667, 0.3333, 0.1832], ["N", 0.8333, 0.6667, 0.1832], ["N", 0.8333, 0.1667, 0.1832], ["Ga", 0.0, 0.5, 0.2257], ["Ga", 0.1667, 0.8333, 0.2257], ["Ga", 0.0, 0.0, 0.2257], ["Ga", 0.1667, 0.3333, 0.2257], ["Ga", 0.3333, 0.6667, 0.2257], ["Ga", 0.3333, 0.1667, 0.2257], ["Ga", 0.5, 0.5, 0.2257], ["Ga", 0.6667, 0.8333, 0.2257], ["Ga", 0.5, 0.0, 0.2257], ["Ga", 0.6667, 0.3333, 0.2257], ["Ga", 0.8333, 0.6667, 0.2257], ["Ga", 0.8333, 0.1667, 0.2257], ["N", 0.1667, 0.6667, 0.2396], ["N", 0.3333, 1.0, 0.2396], ["N", 0.1667, 0.1667, 0.2396], ["N", 0.3333, 0.5, 0.2396], ["N", 0.5, 0.8333, 0.2396], ["N", 0.5, 0.3333, 0.2396], ["N", 0.6667, 0.6667, 0.2396], ["N", 0.8333, 1.0, 0.2396], ["N", 0.6667, 0.1667, 0.2396], ["N", 0.8333, 0.5, 0.2396], ["N", 0.0, 0.8333, 0.2396], ["N", 1.0, 0.3333, 0.2396], ["H", 0.3333, 1.0, 0.2618], ["H", 0.1667, 0.1667, 0.2618], ["H", 0.3333, 0.5, 0.2618], ["H", 0.5, 0.8333, 0.2618], ["H", 0.6667, 0.6667, 0.2618], ["H", 0.6667, 0.1667, 0.2618], ["H", 0.8333, 0.5, 0.2618], ["H", 0.0, 0.8333, 0.2618], ["H", 1.0, 0.3333, 0.2618], ["O", 0.1442, 0.3611, 0.6486], ["O", 0.5069, 0.296, 0.8436], ["O", 0.0964, 0.4293, 0.8493], ["O", 0.4999, 0.9542, 0.6504], ["O", 0.2223, 0.2694, 0.8924], ["O", 0.2793, 0.4972, 0.7605], ["Hf", 0.4771, 0.297, 0.6745], ["Hf", 0.6701, 0.1908, 0.9354], ["O", 0.8795, 0.3897, 0.794], ["Hf", 0.3433, 0.9518, 0.6726], ["O", 0.4087, 0.2919, 0.7485], ["O", 0.7986, 0.1425, 0.9601], ["Hf", 0.086, 0.0763, 0.8727], ["O", 0.4259, 0.6504, 0.8759], ["O", 0.0055, 0.5353, 0.9582], ["O", 0.6665, 0.3684, 0.6509], ["O", 0.7327, 0.0902, 0.9039], ["Hf", 0.6522, 0.6624, 0.9414], ["O", 0.8871, 0.4208, 0.7056], ["Hf", 0.9399, 0.4649, 0.7485], ["O", 0.688, 0.8325, 0.6493], ["O", 0.6987, 0.8177, 0.9097], ["O", 0.936, 0.1714, 0.6999], ["Be", 0.6013, 0.619, 0.786], ["O", 0.5214, 0.4618, 0.7953], ["Hf", 0.3356, 0.7832, 0.7978], ["O", 0.5043, 0.0446, 0.9596], ["Hf", 0.6443, 0.8127, 0.7493], ["O", 0.4442, 0.6291, 0.7032], ["O", 0.7913, 0.2865, 0.8501], ["Hf", 0.8247, 0.5245, 0.6758], ["O", 0.4992, 0.5076, 0.9601], ["O", 0.385, 0.1369, 0.6462], ["O", 0.986, 0.0246, 0.9599], ["O", 0.5018, 0.1527, 0.909], ["O", 0.4655, 0.7669, 0.8263], ["O", 0.6755, 0.2868, 0.7574], ["O", 0.8379, 0.2044, 0.6481], ["O", 0.5439, 0.0491, 0.8596], ["Hf", 0.157, 0.1735, 0.9359], ["Hf", 0.4321, 0.8373, 0.8697], ["Hf", 0.3077, 0.3478, 0.7766], ["O", 0.0263, 0.9869, 0.7097], ["O", 0.7597, 0.3608, 0.9054], ["O", 0.3629, 0.4606, 0.8372], ["Hf", 0.8508, 0.5341, 0.9306], ["O", 0.184, 0.5205, 0.9073], ["Be", 0.4706, 0.6208, 0.8443], ["O", 0.8626, 0.8817, 0.7531], ["O", 0.9485, 0.8568, 0.871], ["O", 0.9325, 0.2695, 0.7555], ["O", 0.9008, 0.7141, 0.7], ["O", 0.3881, 0.1113, 0.7011], ["Hf", 0.528, 0.8043, 0.6763], ["Hf", 0.6191, 0.2508, 0.8718], ["O", 0.6918, 0.8385, 0.9632], ["O", 0.8227, 0.6766, 0.6495], ["Hf", 0.9936, 0.4974, 0.8278], ["Hf", 0.813, 0.0004, 0.9337], ["O", 0.3003, 0.1427, 0.959], ["Hf", 0.9751, 0.3328, 0.6755], ["O", 0.9788, 0.0813, 0.9082], ["O", 0.652, 0.7727, 0.794], ["O", 0.3836, 0.6524, 0.6491], ["O", 0.2053, 0.0026, 0.8524], ["O", 0.1383, 0.1939, 0.7521], ["O", 0.3743, 0.8233, 0.6996], ["Be", 0.5021, 0.4477, 0.8309], ["O", 0.7013, 0.8563, 0.7048], ["Hf", 0.2342, 0.1172, 0.7252], ["O", 0.1144, 0.6384, 0.7403], ["Hf", 0.2873, 0.6318, 0.7296], ["O", 0.3219, 0.8388, 0.9064], ["O", 0.1666, 0.4746, 0.7004], ["O", 0.2598, 0.194, 0.806], ["O", 0.1794, 0.0107, 0.9089], ["O", 0.6125, 0.6135, 0.7518], ["O", 0.3791, 0.9792, 0.8], ["Hf", 0.3133, 0.4664, 0.675], ["O", 0.8442, 0.5806, 0.7534], ["O", 0.2593, 0.7894, 0.8501], ["O", 0.7245, 0.5978, 0.9066], ["O", 0.9913, 0.9879, 0.649], ["O", 0.812, 0.6539, 0.9605], ["Hf", 0.3268, 0.0022, 0.9325], ["O", 0.3089, 0.2972, 0.6939], ["Hf", 0.2444, 0.4494, 0.8747], ["Hf", 0.9752, 0.7995, 0.7387], ["O", 0.7129, 0.3593, 0.9602], ["O", 0.0272, 0.6738, 0.9095], ["O", 0.7295, 0.0244, 0.7532], ["O", 0.6885, 0.8806, 0.8542], ["O", 0.9653, 0.5006, 0.6514], ["Hf", 0.7538, 0.1846, 0.7788], ["O", 0.7108, 0.0437, 0.813], ["O", 0.9699, 0.1266, 0.8495], ["O", 0.2034, 0.8393, 0.9591], ["O", 0.3344, 0.6695, 0.9609], ["O", 0.1781, 0.8383, 0.6505], ["Hf", 0.86, 0.8548, 0.6751], ["O", 0.456, 0.44, 0.649], ["O", 0.6113, 0.6014, 0.8456], ["O", 0.1665, 0.32, 0.9596], ["O", 0.4365, 0.7795, 0.7603], ["O", 0.1432, 0.6308, 0.8012], ["Be", 0.64, 0.8667, 0.8186], ["Hf", 0.1924, 0.6569, 0.9348], ["Hf", 0.0983, 0.791, 0.8729], ["O", 0.6355, 0.4319, 0.7037], ["Hf", 0.6229, 0.4329, 0.7467], ["O", 0.1736, 0.9365, 0.7459], ["Hf", 0.9358, 0.0965, 0.7368], ["Hf", 0.7822, 0.0977, 0.8552], ["O", 0.9638, 0.6347, 0.8497], ["Hf", 0.3527, 0.1101, 0.8243], ["Hf", 0.7409, 0.7412, 0.8736]]}, "definitions": "The barrier for holes is the channel's valence edge less the insulator's, and that for electrons is the insulator's conduction edge less the channel's. By our own rule, the glass's valence edge passes over one filled level for every 20 anions, which in oxides usually puts it 0.2 to 0.7 eV under the highest, and with nitrogen can put it further. Its conduction edge passes over up to as many empty levels that are spread over fewer than ten atoms.", "run_times": ["r²SCAN and HSE06 on the channel's crystal (4 atoms): 11 s on 16 vCPUs (Intel Xeon).", "melt, quench and vibrations of the glass with PET-MAD, 6 runs (104 atoms): 2,281 to 2,843 s each on 4 vCPUs (AMD EPYC).", "r²SCAN relaxation of the glass in the DFT code, 6 runs (104 atoms): 133 to 531 s each on 16 vCPUs (AMD EPYC).", "levels of the glass in the DFT code, once with HSE06 and twice with dielectric-dependent PBE0, 6 runs (104 atoms): 481 to 760 s each on 16 vCPUs (AMD EPYC).", "melt and quench of the insulator on the channel with PET-MAD, 10 runs (284 atoms): 1,080 to 3,690 s each on 16 vCPUs (AMD EPYC).", "r²SCAN relaxation of the stack in the DFT code, 10 runs (374 atoms): 522 to 1,413 s each on 16 vCPUs (AMD EPYC, Intel Xeon)."]}